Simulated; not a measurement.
{"formula": "YbPO4", "space_group": "I4_1/a", "property": "Bader charges", "method": {"name": "r²SCAN, with Bader's analysis of the density", "program": "our DFT code", "known_error": "In our tests on over 100 crystals, our DFT code's and VASP's mean charges of an element differed by 0.01 e in the median, and by about 0.3 e at most, in perchlorates, where our DFT code's match a calculation with all the electrons."}, "notes": ["A Bader charge is not an oxidation state: in a salt it's usually smaller, and in an alloy it also counts how the atoms share the space.", "Our own script averages the atoms' charges, and gives any maximum of the density on a bond between two like atoms of a non-metal or metalloid to those atoms.", "The values leave out spin–orbit coupling.", "The remaining notes are on the crystal's structure and ground state.", "A real form can lie above another if it is made at high pressure or temperature. DFT can also misrank two forms, as r²SCAN puts rutile above anatase, and hcp Co above bcc.", "r²SCAN binds trivalent Yb too weakly, by about 0.6 eV for each Yb atom beyond its usual error, and divalent YbCl₂ by 0.4, in our tests against measurement. It also puts Yb's filled 4f levels too high, which narrows the gap of a compound of divalent Yb or closes it.", "Beside the open 4f shell of trivalent Ce, Eu or Yb, the gap in r²SCAN usually opens at the 4f levels, and was 4 to 8 times too narrow in our tests on five oxides.", "With spin–orbit coupling a gap in r²SCAN is usually too narrow, so it needn't be nearer the real one than the gap without.", "r²SCAN can choose the wrong magnetic order, or give one to a crystal that really has none."], "caution": "Some of these results are doubtful; see the notes after them.", "values": {"mean_charges_e": null}, "structure": {"origin_choice": 2, "cell": {"a": 4.781, "c": 11.015}, "sites": [["Yb", "4a", 0, 0.25, 0.125], ["P", "4b", 0, 0.25, 0.625], ["O", "16f", 0.1278, 0.0076, 0.6998]], "relaxed_in": "r²SCAN", "starting_structure": "a calculated one from the Materials Project"}, "ground_state": {"method": "r²SCAN", "program": "our DFT code", "energy_above_hull_meV_per_atom": 66, "magnetic_order": "ferromagnetic", "kind_of_order_is_decided_in_this_method": false}, "notes_on_the_results": {"notes": ["A run for this analysis departs from the ground state's: the energy differs by over 25 meV per atom. So one of the two isn't converged, or they are in different states. For that reason its figures, which follow, don't count as the crystal's values.", "Bader charges, in e, as each element's mean: Yb +2.25, P +3.88 and O −1.53.", "The atoms' regions have mean volumes, in Å³, of: Yb 11.8, P 2.6 and O 12.1.", "The remaining notes are on the crystal's structure and ground state.", "The crystal lies 66 meV per atom above another structure of this formula, a measured one (COD 9001660) in space group I4_1/amd.", "The magnetic order is undecided, since the lowest states are too close to rank with confidence.", "The gap depends on the order: in r²SCAN and on the same k-points, another state, with opposed spins and no net moment, has a gap that is 0.06 eV wider."]}, "run_times": {"this_property": ["Our DFT code, r²SCAN single point with Bader charges (12 atoms, 288 k-points, spin-polarised): 62 s on 4 vCPUs (AMD EPYC)."]}}